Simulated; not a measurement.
{"formula": "KLuMo2O8", "space_group": "P-3m1", "property": "effective masses", "method": {"name": "r²SCAN without spin–orbit coupling or phonons, as the bare bands' conductivity masses, averaged over each edge's carriers at 300 K", "program": "The DFT code and BoltzTraP2 26.3.1", "known_error": "We have no test on bands as narrow as its holes', whose masses depend strongly on the functional, and whose real carriers often hop as small polarons, while in our tests the electrons' masses of 12 semiconductors were 8% off HSE06's."}, "notes": ["A carrier's mass is the harmonic mean over directions.", "The distance to the next band is the least at one k-point, among the states within 0.1 eV of the edge.", "r²SCAN puts lutetium's filled 4f level too high, so it may form the valence top here or mix into it, where a real crystal's doesn't.", "The remaining notes are on the crystal's structure and ground state.", "In a wide-gap oxide of Ti, V, Nb, Ta, Mo or W, the gap in r²SCAN is typically 0 to 15% below the measured edge of absorption, by our tests."], "caution": "Some of these results are doubtful; see the notes after them.", "structure": {"cell": {"a": 5.899, "c": 7.295}, "sites": [["K", "1a", 0, 0, 0], ["Lu", "1b", 0, 0, 0.5], ["Mo", "2d", "1/3", "2/3", 0.2353], ["O", "2d", "1/3", "2/3", -0.0005], ["O", "6i", 0.1683, 0.8317, 0.314]], "relaxed_in": "r²SCAN", "starting_structure": "a calculated one from the Materials Project"}, "values": {"electron_mass_mₑ": 1.9, "electron_masses_by_direction_mₑ": {"in the ab plane": 1.3, "along c": 9.8}, "electron_density_of_states_mass_mₑ": 3.3, "effective_density_of_conduction_states_at_300_K_per_cm3": 1.5e+20, "conduction_bottom_at": "Γ", "distance_to_the_next_conduction_band_eV": 0.0, "hole_mass_mₑ": 7.6, "hole_masses_by_direction_mₑ": {"in the ab plane": 6.0, "along c": 16}, "hole_density_of_states_mass_mₑ": 18, "effective_density_of_valence_states_at_300_K_per_cm3": 1.9e+21, "valence_top_at": "M", "distance_to_the_next_valence_band_eV": 0.0}, "ground_state": {"method": "r²SCAN", "program": "dft", "energy_above_hull_meV_per_atom": 21, "magnetic_order": "none"}, "notes_on_the_results": {"notes": ["Two bands meet at the conduction bottom, to within 5 meV.", "With spin–orbit coupling the valence top is at L, so the holes' masses may differ from these.", "The remaining notes are on the crystal's structure and ground state.", "The crystal lies 21 meV per atom above another structure of this formula, a measured one (COD 2243691) in space group Pbcn."]}, "run_times": {"this_property": ["r²SCAN single point with band energies, 2 runs (12 atoms, 4×4×4 k-mesh): 8 s (bands at 1 k-point) and 15 s (bands at 38 k-points) on 4 vCPUs (Intel Xeon).", "r²SCAN single point with band energies, 4 runs (12 atoms, 4×4×4 k-mesh): from 6 s (bands at 228 k-points) to 16 s (bands at 320 k-points) on 16 vCPUs (Intel Xeon), summing to 40 s.", "BoltzTraP2, band interpolation and Boltzmann transport (12 atoms, 11 bands, 488 irreducible k-points): 8 s on 4 vCPUs (Intel Xeon).", "Together these used 13 vCPU-minutes."]}}